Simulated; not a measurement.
{"series": "AlH(iPr-amd)* → Al(iPr-amd)* + H* (iPr-amd is N,N'-diisopropylacetamidinate, C8H17N2), on the clean faces of conductors", "what_changes": "the face", "about": "These values are gathered from the members' own records, and the series may have further members that aren't given here. A pair of members is compared in the methods that have both. The methods disagree on it if two put it in opposite orders, each by more than any stated margin, and it's otherwise too close to tell if one is within that margin. Signs are counted likewise. A percentage is null where the mean size is within the margin. Agreement between methods doesn't show that they're right.", "quantities": [{"quantity": "the reaction's energy, in eV", "methods_and_checks": ["Plane-wave PAW DFT. rev-vdW-DF2 made the structures and vibrations, from starts that learned potentials proposed, and r²SCAN+rVV10, optB88-vdW and RPBE are single points on those structures. optB88-vdW is close kin to rev-vdW-DF2, so their agreement shows little, and RPBE has no dispersion, so it binds large fragments too weakly. A star marks what is adsorbed. Each fragment is alone in its cell on a clean face, where a film that grows is crowded and rough. Energies are electronic, with no zero-point energy unless they say so. Against 9 binding energies of H, O and small molecules on Ru, Rh and Ir, derived from measurements, the mean absolute error was 0.33 eV (29% of the mean size) in rev-vdW-DF2, 0.49 (43%) in r²SCAN+rVV10, 0.33 (29%) in optB88-vdW and 0.29 (25%) in RPBE. In rev-vdW-DF2, all of them were too strong. RPBE's error is mostly that of NH₃ and two alkanes, which it binds too weakly or not at all. In rev-vdW-DF2, 7 differences between them of over 0.2 eV (0.61 on average) were 25% off, and 100% had the right sign. So rev-vdW-DF2 missed our pass mark (0.2 eV and 25%, with differences under 50% off and 85% right in sign). Trends between faces are barely tested. No measured case had a halogen, a precursor or a large ligand, or was on Mo or a compound. In all 26 whole reactions that were checked against tabulated enthalpies (of metal halides, carbonyls and RuO₄), all four methods put the way from the gaseous precursor to the film too far uphill, by a mean 1.6 to 1.9 eV a molecule (47% to 57% of the mean size). Their spread doesn't show this error, and how it's shared among the steps is unknown."], "members": [{"member": "Co(0001)", "rev-vdW-DF2": -1.1, "r²SCAN+rVV10": -1.1, "optB88-vdW": -1.08, "RPBE": -2.02}, {"member": "CoAl(110)", "rev-vdW-DF2": -0.04, "r²SCAN+rVV10": -0.01, "optB88-vdW": -0.01, "RPBE": -0.04}, {"member": "Cu(111)", "rev-vdW-DF2": -0.08, "r²SCAN+rVV10": -0.12, "optB88-vdW": -0.03, "RPBE": -0.09}, {"member": "NiAl(100)", "rev-vdW-DF2": 0.04, "r²SCAN+rVV10": 0.04, "optB88-vdW": 0.09, "RPBE": 0.12}, {"member": "NiAl(110)", "rev-vdW-DF2": -0.09, "r²SCAN+rVV10": -0.13, "optB88-vdW": -0.05, "RPBE": -0.09}, {"member": "Ni₂Al₃(10-11)", "rev-vdW-DF2": 0.33, "r²SCAN+rVV10": 0.4, "optB88-vdW": 0.34, "RPBE": 0.3}, {"member": "η₂-CuAl(001)", "rev-vdW-DF2": 0.71, "r²SCAN+rVV10": 0.84, "optB88-vdW": 0.76, "RPBE": 0.2}, {"member": "θ-CuAl₂(001)", "rev-vdW-DF2": 0.35, "r²SCAN+rVV10": 0.22, "optB88-vdW": 0.45, "RPBE": 0.35}, {"member": "θ-CuAl₂(101)", "rev-vdW-DF2": -0.02, "r²SCAN+rVV10": -0.13, "optB88-vdW": 0.05, "RPBE": 0.01}], "agreement": {"margin": 0.05, "all methods but RPBE": {"on_each_member's_sign": {"agree": 4, "disagree": 0, "too_close_to_tell": 5}, "on_each_pair's_order": {"agree": 27, "disagree": 2, "too_close_to_tell": 7}}, "all methods": {"on_each_member's_sign": {"agree": 4, "disagree": 0, "too_close_to_tell": 5}, "on_each_pair's_order": {"agree": 25, "disagree": 4, "too_close_to_tell": 7}}, "r²SCAN+rVV10 against rev-vdW-DF2": {"on_each_member's_sign": {"agree": 6, "disagree": 0, "too_close_to_tell": 3}, "on_each_pair's_order": {"agree": 28, "disagree": 0, "too_close_to_tell": 8}, "mean_difference": -0.01, "mean_absolute_difference_as_percent_of_the_mean_size": 19.9, "mean_absolute_difference_in_changes_between_members_as_percent_of_their_mean_size": 18.6}, "optB88-vdW against rev-vdW-DF2": {"on_each_member's_sign": {"agree": 4, "disagree": 0, "too_close_to_tell": 5}, "on_each_pair's_order": {"agree": 30, "disagree": 0, "too_close_to_tell": 6}, "mean_difference": 0.0467, "mean_absolute_difference_as_percent_of_the_mean_size": 15.2, "mean_absolute_difference_in_changes_between_members_as_percent_of_their_mean_size": 5.9}, "RPBE against rev-vdW-DF2": {"on_each_member's_sign": {"agree": 6, "disagree": 0, "too_close_to_tell": 3}, "on_each_pair's_order": {"agree": 29, "disagree": 2, "too_close_to_tell": 5}, "mean_difference": -0.151, "mean_absolute_difference_as_percent_of_the_mean_size": 57.2, "mean_absolute_difference_in_changes_between_members_as_percent_of_their_mean_size": 60.1}}}, {"quantity": "the barrier, as the rise from the reactants to the highest of them, the top and the products, in eV", "methods_and_checks": ["Plane-wave PAW DFT. rev-vdW-DF2 made the structures and vibrations, from starts that learned potentials proposed, and r²SCAN+rVV10, optB88-vdW and RPBE are single points on those structures. optB88-vdW is close kin to rev-vdW-DF2, so their agreement shows little, and RPBE has no dispersion, so it binds large fragments too weakly. A star marks what is adsorbed. Each fragment is alone in its cell on a clean face, where a film that grows is crowded and rough. Energies are electronic, with no zero-point energy unless they say so. Against 15 barriers of small molecules on Ru, Rh, Ir and NiAl, derived from measurements (three are those of functionals that match molecular beams, one of them RPBE), the mean absolute error was 0.41 eV (46% of the mean size) in rev-vdW-DF2, 0.50 (55%) in r²SCAN+rVV10, 0.35 (39%) in optB88-vdW and 0.16 (18%) in RPBE. On average rev-vdW-DF2 put the 7 from the gas 0.56 eV (77%) too low, the 5 splittings on the surface 0.29 eV (31%) too low and the 3 recombinations 0.28 eV (22%) too high. In rev-vdW-DF2, 29 differences between them of over 0.2 eV (0.87 on average) were 58% off, and 86% had the right sign. So rev-vdW-DF2 missed our pass mark (0.2 eV and 25%, with differences under 50% off and 85% right in sign). RPBE met it. Trends between faces are barely tested. No measured case had a halogen, a precursor or a large ligand, or was on Mo or a silicide. In all 26 whole reactions that were checked against tabulated enthalpies (of metal halides, carbonyls and RuO₄), all four methods put the way from the gaseous precursor to the film too far uphill, by a mean 1.6 to 1.9 eV a molecule (47% to 57% of the mean size). Their spread doesn't show this error, and how it's shared among the steps is unknown."], "members": [{"member": "Co(0001)", "rev-vdW-DF2": 0.39, "r²SCAN+rVV10": 0.52, "optB88-vdW": 0.5, "RPBE": 0.86}, {"member": "CoAl(110)", "note": "The top had the program's warning on its electronic state: unconfirmed nonmagnetic state.", "rev-vdW-DF2": 0.05, "r²SCAN+rVV10": 0.06, "optB88-vdW": 0.07, "RPBE": 0.05}, {"member": "Cu(111)", "rev-vdW-DF2": 0.1, "r²SCAN+rVV10": 0.09, "optB88-vdW": 0.14, "RPBE": 0.11}, {"member": "NiAl(100)", "r²SCAN+rVV10": 1.29, "optB88-vdW": 1.3, "RPBE": 1.04}, {"member": "NiAl(110)", "rev-vdW-DF2": 0.11, "r²SCAN+rVV10": 0.1, "optB88-vdW": 0.12, "RPBE": 0.11}, {"member": "Ni₂Al₃(10-11)", "rev-vdW-DF2": 0.82, "r²SCAN+rVV10": 0.89, "optB88-vdW": 0.86, "RPBE": 0.3}, {"member": "η₂-CuAl(001)", "rev-vdW-DF2": 1.03, "r²SCAN+rVV10": 1.09, "optB88-vdW": 1.08, "RPBE": 0.2}, {"member": "θ-CuAl₂(001)", "rev-vdW-DF2": 0.57, "r²SCAN+rVV10": 0.59, "optB88-vdW": 0.62, "RPBE": 0.35}, {"member": "θ-CuAl₂(101)", "rev-vdW-DF2": 0.38, "r²SCAN+rVV10": 0.2, "optB88-vdW": 0.37, "RPBE": 0.38}]}]}